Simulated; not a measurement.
{"formula": "Ni3Pt4Zn2", "space_group": "C2/m", "property": "electric field gradients and quadrupole couplings", "method": {"name": "r²SCAN", "program": "our DFT code", "known_error": "These runs use our DFT code's usual PAW data, as the ground state did."}, "notes": ["The gradients are for atoms at rest. Vzz is the tensor's principal value of largest size. A coupling is the size of eQVzz/h, for the isotope's tabulated quadrupole moment Q (Stone, IAEA, INDC(NDS)-0833, 2021). A site's number counts its element's sites in the structure's order.", "Spin–orbit coupling is left out, which can move the gradients at and beside Pt. In our tests it moved some heavy elements' by next to nothing, and Bi's in Bi₂Se₃ by over half.", "The gradients are those of the magnetic state, whose order, uneven filling of the orbitals or slight distortion can give a site a gradient or an asymmetry that the structure's symmetry forbids. Where it makes a site's atoms differ, the largest is given. An NQR line leaves out the hyperfine field of that order, which would split it.", "The remaining notes are on the crystal's structure and ground state.", "r²SCAN can give a metal moments that are too large, or that the real one lacks, and can choose the wrong order."], "caution": "Some of these results are doubtful; see the notes after them.", "values": {"sites": {"Ni1": {"Vzz_1e21_V_per_m2": -4.84, "asymmetry": 0.48, "isotope": "61Ni", "quadrupole_coupling_size_MHz": 19.0, "highest_NQR_line_MHz": 9.84}, "Ni2": {"Vzz_1e21_V_per_m2": -3.88, "asymmetry": 0.32, "isotope": "61Ni", "quadrupole_coupling_size_MHz": 15.2, "highest_NQR_line_MHz": 7.74}, "Pt1": {"Vzz_1e21_V_per_m2": 5.96, "asymmetry": 0.8, "Vzz_axis": "at 37° to its shortest bond (to Ni)"}, "Pt2": {"Vzz_1e21_V_per_m2": 11.8, "asymmetry": 0.1, "Vzz_axis": "at 47° to its shortest bond (to Ni)"}, "Zn": {"Vzz_1e21_V_per_m2": -1.9, "asymmetry": 0.88, "isotope": "67Zn", "quadrupole_coupling_size_MHz": 5.6, "highest_NQR_line_MHz": 1.51}}}, "structure": {"cell": {"a": 8.184, "b": 3.832, "c": 7.953, "beta": 105.45}, "sites": [["Ni", "2a", 0, 0, 0], ["Ni", "4i", 0.339, 0, 0.4512], ["Pt", "4i", 0.0107, 0, 0.3355], ["Pt", "4i", 0.3379, 0, 0.1117], ["Zn", "4i", 0.3254, 0, 0.7718]], "relaxed_in": "r²SCAN", "starting_structure": "a calculated one from the Alexandria database"}, "ground_state": {"method": "r²SCAN", "program": "our DFT code", "energy_above_hull_meV_per_atom": 46, "magnetic_order": "ferromagnetic"}, "notes_on_the_results": {"notes": ["By Löwdin's projections in our DFT code, Pt1's d orbitals hold 9.16 electrons, and dxy + dx²−y² − (dxz + dyz)/2 − dz² is −0.06, with z along the axis of Vzz; Pt2's d orbitals hold 9.17 electrons, and dxy + dx²−y² − (dxz + dyz)/2 − dz² is −0.11, with z along the axis of Vzz. These counts move charge from anions to cations, so they compare only between sites with like neighbours, and to about 0.03 electron. A positive imbalance makes Vzz more positive, but uneven p orbitals, which aren't counted, often outweigh it.", "The gradient at Pt1 and Pt2 is what is left of large parts that cancel.", "The gradient at Ni1 and Ni2 is less sure than the known error says. In our repeats of gradients over 0.3 × 10²¹ V/m² that passed our other checks, our DFT code's and VASP's sizes differed by over a quarter at 17 of 48 sites of Ni, against 4% of the sites of most other elements.", "At Ni1, Ni2 and Zn, a coarser mesh of k-points may change the gradient by up to a quarter, or by 0.04 × 10²¹ V/m² where it is small.", "We haven't compared a gradient at Pt1 and Pt2 with measurement, so the known error doesn't cover it.", "Where the asymmetry is near 1, Vzz's sign and axis say little."]}, "run_times": {"this_property": ["Our DFT code, r²SCAN single point with electric field gradients (9 atoms, 3,456 k-points, spin-polarised): 7.6 min on 16 vCPUs (Intel Xeon).", "Our DFT code, r²SCAN single point with electric field gradients on a coarser k-mesh as a check (9 atoms, 1,600 k-points, spin-polarised): 70 s on 16 vCPUs (Intel Xeon).", "Our DFT code, r²SCAN single point (9 atoms, 768 k-points, spin-polarised): 95 s on 16 vCPUs (AMD EPYC).", "Together these used 2.8 vCPU-hours."]}}